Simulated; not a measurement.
{"formula": "Nb9W", "space_group": "P2_1/m", "property": "electric field gradients and quadrupole couplings", "method": {"name": "r²SCAN", "program": "dft", "known_error": "In our tests on 74 crystals, 83 quadrupole couplings of various elements lay typically 10% from the measured ones, and within 25% four times in five, though small ones can be far off."}, "notes": ["The gradients are for atoms at rest. Vzz is the tensor's principal value of largest size. A coupling is the size of eQVzz/h, for the isotope's tabulated quadrupole moment Q (Stone, IAEA, INDC(NDS)-0833, 2021). A site's number counts its element's sites in the structure's order.", "Spin–orbit coupling is left out, which can move the gradients at and beside W. In our tests it moved some heavy elements' by next to nothing, and Bi's in Bi₂Se₃ by over half.", "We haven't compared a gradient at W with measurement, so the known error doesn't cover it."], "caution": "Some of these results are doubtful; see the notes after them.", "structure": {"cell": {"a": 8.03, "b": 4.639, "c": 9.898, "beta": 105.51}, "sites": [["Nb", "2e", 0.0483, 0.25, 0.3942], ["Nb", "2e", 0.1497, 0.25, 0.6997], ["Nb", "2e", 0.2438, 0.25, 0.0002], ["Nb", "2e", 0.3509, 0.25, 0.3003], ["Nb", "2e", 0.4496, 0.25, 0.6012], ["Nb", "2e", 0.5493, 0.25, 0.8995], ["Nb", "2e", 0.6539, 0.25, 0.1966], ["Nb", "2e", 0.7505, 0.25, 0.5013], ["Nb", "2e", 0.8551, 0.25, 0.8061], ["W", "2e", 0.95, 0.25, 0.0988]], "relaxed_in": "r²SCAN", "starting_structure": "a guess, made by putting other elements into another crystal's structure, and relaxing or resizing it with learned potentials"}, "values": {"sites": {"Nb1": {"Vzz_1e21_V_per_m2": -3.54, "asymmetry": 0.0, "Vzz_axis": "along its bonds to Nb and W", "isotope": "93Nb", "quadrupole_coupling_size_MHz": 27.4, "highest_NQR_line_MHz": 4.56}, "Nb2": {"Vzz_1e21_V_per_m2": -1.17, "asymmetry": 0.71, "Vzz_axis": "along c", "isotope": "93Nb", "quadrupole_coupling_size_MHz": 9.08, "highest_NQR_line_MHz": 1.45}, "Nb3": {"Vzz_1e21_V_per_m2": 1.93, "asymmetry": 0.28, "Vzz_axis": "towards a neighbouring Nb", "isotope": "93Nb", "quadrupole_coupling_size_MHz": 14.9, "highest_NQR_line_MHz": 2.47}, "Nb4": {"Vzz_1e21_V_per_m2": -0.68, "asymmetry": 0.37, "Vzz_axis": "at 78° to its shortest bond (to Nb)", "isotope": "93Nb", "quadrupole_coupling_size_MHz": 5.26, "highest_NQR_line_MHz": 0.866}, "Nb5": {"Vzz_1e21_V_per_m2": -0.55, "asymmetry": 0.7, "Vzz_axis": "at 45° to its shortest bond (to Nb)", "isotope": "93Nb", "quadrupole_coupling_size_MHz": 4.29, "highest_NQR_line_MHz": 0.685}, "Nb6": {"Vzz_1e21_V_per_m2": -0.67, "asymmetry": 0.42, "Vzz_axis": "along a", "isotope": "93Nb", "quadrupole_coupling_size_MHz": 5.16, "highest_NQR_line_MHz": 0.847}, "Nb7": {"Vzz_1e21_V_per_m2": -2.15, "asymmetry": 0.01, "Vzz_axis": "along its bonds to Nb and W", "isotope": "93Nb", "quadrupole_coupling_size_MHz": 16.6, "highest_NQR_line_MHz": 2.77}, "Nb8": {"Vzz_1e21_V_per_m2": -1.11, "asymmetry": 0.17, "Vzz_axis": "towards a neighbouring Nb", "isotope": "93Nb", "quadrupole_coupling_size_MHz": 8.57, "highest_NQR_line_MHz": 1.42}, "Nb9": {"Vzz_1e21_V_per_m2": 2.17, "asymmetry": 0.29, "Vzz_axis": "towards a neighbouring Nb", "isotope": "93Nb", "quadrupole_coupling_size_MHz": 16.8, "highest_NQR_line_MHz": 2.79}, "W": {"Vzz_1e21_V_per_m2": 1.6, "asymmetry": 0.47}}}, "ground_state": {"method": "r²SCAN", "program": "dft", "energy_above_hull_meV_per_atom": 7, "magnetic_order": "none"}, "notes_on_the_results": {"notes": ["At Nb3, a coarser mesh of k-points changes the gradient by 8%.", "At Nb5, a coarser mesh of k-points changes the gradient by 13%.", "At Nb6, a coarser mesh of k-points changes the gradient by 13%.", "At Nb7, a coarser mesh of k-points changes the gradient by 6%.", "At Nb9, a coarser mesh of k-points changes the gradient by 8%.", "By Löwdin's projections, Nb1's d orbitals hold 4.36 electrons, and dxy + dx²−y² − (dxz + dyz)/2 − dz² is +0.03, with z along the axis of Vzz; Nb7's d orbitals hold 4.35 electrons, and dxy + dx²−y² − (dxz + dyz)/2 − dz² is +0.01, with z along the axis of Vzz; Nb9's d orbitals hold 4.32 electrons, and dxy + dx²−y² − (dxz + dyz)/2 − dz² is −0.03, with z along the axis of Vzz. These counts move charge from anions to cations, so they compare only between sites with like neighbours, and to about 0.03 electron. A positive imbalance makes Vzz more positive, but uneven p orbitals, which aren't counted, often outweigh it.", "At W, a coarser mesh of k-points may change the gradient by up to a quarter, or by 0.04 × 10²¹ V/m² where it is small."]}, "run_times": {"this_property": ["r²SCAN single point with electric field gradients, 2 runs (20 atoms): 19 s (240 k-points) and 37 s (540 k-points) on 16 vCPUs (AMD EPYC).", "r²SCAN single point (20 atoms, 240 k-points): 30 s on 16 vCPUs (AMD EPYC).", "Together these used 23 vCPU-minutes."]}}